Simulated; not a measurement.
{"formula": "BaV2As2", "space_group": "I4/mmm", "property": "magnetocrystalline anisotropy and orbital moments", "method": {"name": "r²SCAN with spin–orbit coupling, in the projected form, by second variation, summed by tetrahedra", "program": "dft", "known_error": "On 20 ferromagnetic metals in our tests, given their measured structures and orders, it had the measured easy direction for 16 and the anisotropy constant within a factor of two for 10, but another order can reverse its sign. r²SCAN has no unique form for spins that can tilt. On 60 random magnets with small cells, in the DFT code but with smearing, older PAW data and coarser k-meshes, the spin–orbit part in its multicollinear form, which we trust less, differed from the projected form's by a median of 21%, and had the other sign for 6. In the projected form, second variation came within 10% of self-consistent runs for 56 of the 58 of those that had both."}, "notes": ["In the calculated order, spins are opposed in all of the V–V pairs at 2.83 Å and in none at 4.00 Å. The real crystal's pattern can be another.", "The anisotropy is for 0 K, and includes the dipolar energy. We haven't tested the orbital moments against measurements.", "The remaining notes are on the crystal's structure and ground state.", "r²SCAN's large moments on V made several metals' volumes over 5% too large in our tests."], "caution": "The crystal's structure or ground state is in some doubt; see the notes after the results.", "structure": {"cell": {"a": 3.998, "c": 13.9}, "sites": [["Ba", "2a", 0, 0, 0], ["V", "4d", 0, 0.5, 0.25], ["As", "4e", 0, 0, 0.3608]], "relaxed_in": "r²SCAN", "starting_structure": "a calculated one from the Alexandria database"}, "values": {"anisotropy_constant_MJ_per_m3": 0.12, "anisotropy_energy_meV_per_magnetic_atom": 0.043, "easy_axis": "c", "direction_is_clear_of_the_k_point_error": true, "orbital_moments_μB": {"spins along c": {"V": -0.025}, "spins along a": {"V": -0.025}}}, "ground_state": {"method": "r²SCAN", "program": "dft", "energy_above_hull_meV_per_atom": 0, "magnetic_order": "antiferromagnetic"}, "notes_on_the_results": {"notes": ["Spin–orbit coupling is added to the collinear state by second variation. In r²SCAN the spin moments within atomic spheres are V ±1.55 μB.", "The easy axis is c. Spins at right angles to it, along a, cost 0.043 meV per magnetic atom more, so K = 0.125 MJ/m³, to within about 0.005 from the k-points and how they are summed.", "In meV per magnetic atom, the energy along a less that along c is made of +0.0291 from spin–orbit coupling in second variation with smearing, +0.0004 from removing the smearing and +0.0138 from the dipolar fields between the atoms (without a sample's shape). Half the change in each element's spin–orbit energy is Ba +0.0207, V +0.0239, As −0.0163. That splits what two elements cause together equally between them, and would add up to the first part if second order were exact.", "Orbital moments are means over a site's atoms, projected on orthogonalised (Löwdin) atomic orbitals, in second variation, and positive where parallel to the atom's spin.", "The dipolar part is summed over the spin density of the run without spin–orbit coupling. It leaves out each atom's field on itself, taking an atom to be all the points that lie nearest to it. With touching spheres as the atoms, it would be +0.0159 meV per magnetic atom, in place of +0.0138.", "In its projected form, r²SCAN sees the spin density only along the direction that is being tested, so a tilt of the spins away from that direction has no exchange field.", "The finest k-mesh has 1,600 points. The directions' energies are summed on it by tetrahedra, which have no smearing but converge more slowly with the k-mesh. The density, the spin and orbital moments and the elements' shares have a Gaussian smearing of 0.1 eV. The PAW data and the cutoff, of 429 eV, are the defaults of the DFT code.", "The remaining notes are on the crystal's structure and ground state.", "Only some starts reach its moments, and DFT often gives such a metal moments that the real one lacks, so this one's may not be real."]}, "run_times": {"this_property": ["r²SCAN single point (10 atoms, 200 k-points, spin-polarised): 32 s on 4 vCPUs (Intel Xeon).", "NumPy and SciPy, dipolar sum over the spin density: 9 s on 4 vCPUs (Intel Xeon).", "r²SCAN single point with force-theorem magnetic anisotropy, continued from the converged state (10 atoms, 200 k-points, 1,600-point k-mesh for the non-self-consistent bands, spin-polarised): 7.3 min on 4 vCPUs (Intel Xeon).", "Together these used 32 vCPU-minutes."]}}